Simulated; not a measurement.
{"title": "Bi dissolved in Ti", "series": ["Bi in elemental metals, on the host's site", "Guests in Ti, on the host's site"], "method": "Plane-wave PAW DFT in our DFT code, in a neutral periodic cell of the ideal crystal, of fixed size, at 0 K, with no zero-point energy or spin–orbit coupling. The learned potential PET-OMat-S 1.0 proposed starting structures, and gives none of the values. r²SCAN relaxed them with quicker settings: a 2×2×2 k-mesh, a smearing of 0.2 eV, coarser grids, larger cores for a host's late metals, and plane waves that fade out around 390 eV. r²SCAN's energies are single points at those structures, on a 6×6×5 mesh (interpolated from a coarser one) with that cutoff at 390 eV and a search for lower electronic and magnetic states, and are extrapolated from a smearing of 0.1 eV to none. PBEsol, RPBE and optB86b-vdW gave single points on the coarse mesh, with spin only where r²SCAN has moments and with those structures stretched to each one's own lattice, and take r²SCAN's correction for the mesh.", "definitions": "A solution energy is that of putting one guest atom in the crystal, and is positive where that costs energy. The guest comes from rhombohedral Bi. A removed host atom joins the host. A relaxation volume is by how much the defect would swell the crystal at a fixed shape (which the bulk modulus also assumes), from the cell's pressure. The strain energy is roughly what that swelling would take off the solution energy, and hasn't been taken off. A route's highest saddle includes the making of any vacancy, and so is its activation energy in equilibrium, along its easiest direction. Routes and sites that aren't listed aren't compared, and may be lower.", "known_errors": "These solution energies haven't been checked against measurements. In metals, solutes' activation energies by vacancies were on average 6% off the measured ones, and their differences 74%. That misses our mark for the differences. In tests, a final mesh 1.6 times as dense moved 9 solution energies by 0.03 eV on average (0.9% of their size, and 0.06 eV at most). Cells of twice the size moved 15 solution energies by 0.05 eV on average (1.4% of their size, and 0.19 eV at most). VASP in our DFT code's place moved 9 solution energies by 0.01 eV on average (0.3% of their size, and 0.03 eV at most).", "host": {"name": "Ti", "structure": "hexagonal close-packed", "space_group": "P6_3/mmc (194)", "r²SCAN lattice constants, Å": [2.936, 2.936, 4.639], "r²SCAN bulk modulus, GPa": 117, "supercell": "96 sites, at least 11.74 Å from their images"}, "sites": {"on the Ti site": {"solution energy, eV": {"r²SCAN": -0.21, "PBEsol": -0.26, "RPBE": 0.0, "optB86b-vdW": -0.13}, "agreement": "r²SCAN, PBEsol, RPBE and optB86b-vdW put it from -0.26 to 0.00 eV, a spread of 124% of r²SCAN's value.", "in r²SCAN": {"guest's nearest atoms' distances, Å": {"Ti": [2.94, 2.94, 2.94, 2.94, 2.95, 2.95, 2.97, 2.98, 2.98, 2.98, 2.98, 2.98]}, "guest's moment, μB": 0.0, "relaxation volume, Å³": 6.7, "those distances in the perfect crystal, Å": {"Ti": [2.87, 2.87, 2.87, 2.87, 2.87, 2.87, 2.94, 2.94, 2.94, 2.94, 2.94, 2.94]}, "guest's distance from the site, Å": 0.0, "largest move of a host atom, Å": 0.08, "strain energy of the fixed cell, eV": 0.01, "atoms around the guest (x y z from it, Å)": "Ti 0.02 1.72 -2.38; Ti -1.50 -0.85 -2.38; Ti -1.49 -0.87 2.39; Ti 0.01 1.73 2.39; Ti 1.49 -0.88 -2.38; Ti 1.50 -0.86 2.39; Ti -1.51 2.56 0.00; Ti -1.46 -2.59 0.00; Ti 2.98 0.03 0.00; Ti -2.98 0.02 0.00; Ti 1.47 -2.59 0.00; Ti 1.51 2.57 0.00"}}}, "compared": {"each route's highest saddle over the guest on its lowest site, eV": {"by vacancies": {"r²SCAN": 2.57, "PBEsol": 2.45, "RPBE": 2.37, "optB86b-vdW": 2.4}}}, "run_times": ["r²SCAN relaxation of the perfect supercell, in our DFT code (96 atoms): 96 s on 16 vCPUs (AMD EPYC).", "r²SCAN single points at the full cutoff, on the fine mesh with a search for lower electronic states, and on the coarse mesh, in our DFT code (96 atoms): 514 s on 16 vCPUs (AMD EPYC).", "single points in PBEsol, RPBE, optB86b-vdW, in our DFT code (96 atoms): 118 s on 8 vCPUs (AMD EPYC).", "relaxations of a reference crystal or molecule in each functional, in our DFT code, 4 runs (2 to 6 atoms): 6 to 50 s each on 8 vCPUs (AMD EPYC, Intel Xeon 6975P-C).", "a search for single sites' forms with the learned potential PET-OMat-S 1.0, which only proposes structures (96 atoms): 48 s on 4 vCPUs (AMD EPYC).", "r²SCAN relaxations of one site, in our DFT code (96 atoms): 163 s on 8 vCPUs (Intel Xeon 6975P-C).", "r²SCAN single points at the full cutoff, on the fine mesh with a search for lower electronic states, and on the coarse mesh, in our DFT code (96 atoms): 37 s on one H100.", "single points in PBEsol, RPBE, optB86b-vdW, in our DFT code (96 atoms): 11 s on one H100."]}